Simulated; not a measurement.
{"series": "Knocking atoms off bare β-Si₃N₄(10-10), along the normal", "what_changes": "the kicked atoms", "about": "These values are gathered from the members' own records, and the series may have further members that aren't given here. A pair of members is compared in the methods that have both. The methods disagree on it if two put it in opposite orders, each by more than any stated margin, and it's otherwise too close to tell if one is within that margin. Signs are counted likewise. A percentage is null where the mean size is within the margin. Agreement between methods doesn't show that they're right.", "quantities": [{"quantity": "the least kick that takes it off, in eV", "methods_and_checks": ["Molecular dynamics in r²SCAN in VASP, on few k-points, with each threshold found to within 3%. Where surfaces are compared, each has one site, chosen for its few bonds to the host, and beside a foreign atom if any is. It needn't be the easiest site. A group's atoms all get the same velocity, and the threshold for a recoil of just one of them could be quite different. A sample was searched again in other functionals. Three thresholds in r²SCAN were checked against electron-beam damage. A threshold's largest part is the energy to free an atom, which was checked by 24 elements' cohesive energies, without zero-point or spin–orbit terms. In r²SCAN those are a mean of 0.36 eV (6%) off, and the differences between elements 0.51 eV (25%), of which 94% have the right sign. The three thresholds meet the marks that were set beforehand, and those differences miss theirs, of 20%. Neither check has a surface of this sort, so it's unchecked."], "members": [{"member": "N from atom 66, with 3 bonds to Si", "note": "Its own record lists doubts.", "r²SCAN": 13.0}, {"member": "N from atom 72, with 2 bonds to Si", "r²SCAN": 9.72}, {"member": "Si from atom 78, with 3 bonds to N", "r²SCAN": 14.0, "PBEsol": 14.0, "RPBE": 12.3}, {"member": "Si from atom 79, with 4 bonds to N", "r²SCAN": 14.8}]}, {"quantity": "the frozen removal energy, in eV", "methods_and_checks": ["In VASP, on few k-points. The energy to take the kicked atoms far away with every atom frozen, theirs and the slab's, as single points on the r²SCAN structure. The slab and the free atoms are each neutral, and each the lowest that a few starting spins led to. The other methods start from r²SCAN's electronic states, and only rVV10 has long-range dispersion. Nothing relaxes, so it's more than a desorption energy. It can't be measured."], "members": [{"member": "N from atom 66, with 3 bonds to Si", "note": "Its own record lists doubts.", "r²SCAN": 9.84, "r²SCAN+rVV10": 9.92, "PBEsol": 10.19, "RPBE": 9.24, "HSE06": 9.91}, {"member": "N from atom 72, with 2 bonds to Si", "r²SCAN": 7.93, "r²SCAN+rVV10": 8.01, "PBEsol": 8.28, "RPBE": 7.47, "HSE06": 7.94}, {"member": "Si from atom 78, with 3 bonds to N", "r²SCAN": 13.45, "r²SCAN+rVV10": 13.63, "PBEsol": 13.89, "RPBE": 12.27, "HSE06": 13.97}, {"member": "Si from atom 79, with 4 bonds to N", "r²SCAN": 13.46, "r²SCAN+rVV10": 13.64, "PBEsol": 13.86, "RPBE": 12.2, "HSE06": 14.07}], "agreement": {"margin": 0.1, "all methods": {"on_each_member's_sign": {"agree": 4, "disagree": 0}, "on_each_pair's_order": {"agree": 5, "disagree": 0, "too_close_to_tell": 1}}, "r²SCAN+rVV10 against r²SCAN": {"on_each_member's_sign": {"agree": 4, "disagree": 0}, "on_each_pair's_order": {"agree": 5, "disagree": 0, "too_close_to_tell": 1}, "mean_difference": 0.13, "mean_absolute_difference_as_percent_of_the_mean_size": 1.2, "mean_absolute_difference_in_changes_between_members_as_percent_of_their_mean_size": 2.0}, "PBEsol against r²SCAN": {"on_each_member's_sign": {"agree": 4, "disagree": 0}, "on_each_pair's_order": {"agree": 5, "disagree": 0, "too_close_to_tell": 1}, "mean_difference": 0.385, "mean_absolute_difference_as_percent_of_the_mean_size": 3.4, "mean_absolute_difference_in_changes_between_members_as_percent_of_their_mean_size": 1.6}, "RPBE against r²SCAN": {"on_each_member's_sign": {"agree": 4, "disagree": 0}, "on_each_pair's_order": {"agree": 5, "disagree": 0, "too_close_to_tell": 1}, "mean_difference": -0.875, "mean_absolute_difference_as_percent_of_the_mean_size": 7.8, "mean_absolute_difference_in_changes_between_members_as_percent_of_their_mean_size": 14.8}, "HSE06 against r²SCAN": {"on_each_member's_sign": {"agree": 4, "disagree": 0}, "on_each_pair's_order": {"agree": 5, "disagree": 0, "too_close_to_tell": 1}, "mean_difference": 0.303, "mean_absolute_difference_as_percent_of_the_mean_size": 2.7, "mean_absolute_difference_in_changes_between_members_as_percent_of_their_mean_size": 11.1}}}]}